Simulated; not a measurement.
{"formula": "LiAcPt2Si2", "space_group": "P-3m1", "property": "relaxed structure and formation energy", "method": {"name": "r²SCAN", "program": "our DFT code", "known_error": "On alloys and other crystals with few anions or none in our tests, it missed measured formation enthalpies by 0.05 eV per atom and volumes by 1.5% on average."}, "notes": ["A learned potential took the relaxation's first steps, and DFT finished it. No distortion of lower symmetry was looked for, except any that an order of spins or orbitals brings, so the crystal may be unstable against one.", "The values with spin–orbit coupling rest on a further run, with no atom moved. All the others leave it out. In our tests on six compounds, our DFT code and VASP differed by 0.01 eV per atom on average in the coupling's effect on the formation energy.", "The hull is built from a list of measured and predicted phases of these elements, in the same method. Most of those were relaxed by a learned potential and then loosely by DFT, which in a few left the potential's cell as it was.", "In our tests the cohesive energies of 22 transition metals missed by 0.4 eV per atom on average, and a compound carries its elements' errors in proportion.", "The states at the Fermi level are averaged over about 0.1 eV.", "The formation energy is relative to bcc Li, fcc Ac, fcc Pt and diamond Si.", "Our list of phases has no other structure of this formula, so none was compared.", "Actinium has no stable isotope, so this crystal is radioactive."], "structure": {"cell": {"a": 4.237, "c": 7.204}, "sites": [["Li", "1a", 0, 0, 0], ["Ac", "1b", 0, 0, 0.5], ["Pt", "2d", "1/3", "2/3", 0.1389], ["Si", "2d", "1/3", "2/3", 0.8]], "relaxed_in": "r²SCAN", "before_relaxation": {"source": "a calculated one from the Alexandria database", "space_group": "P-3m1", "cell": {"a": 4.265, "c": 7.17}, "sites": [["Li", "1a", 0, 0, 0], ["Ac", "1b", 0, 0, 0.5], ["Pt", "2d", "1/3", "2/3", 0.1456], ["Si", "2d", "1/3", "2/3", 0.7997]]}}, "values": {"formation_energy_eV_per_atom": -0.997, "energy_above_hull_meV_per_atom": 0, "cohesive_energy_eV_per_atom": 5.3, "band_gap_eV": 0.0, "states_at_fermi_level_per_eV_per_atom": 0.35, "unenhanced_sommerfeld_coefficient_mJ_per_K2_per_mol_of_atoms": 0.82, "density_g_per_cm3": 10.09, "volume_Å3_per_atom": 18.66, "magnetic_order": "none", "formation_energy_with_spin_orbit_eV_per_atom": -0.979, "band_gap_with_spin_orbit_eV": 0.0, "states_at_fermi_level_with_spin_orbit_per_eV_per_atom": 0.35, "dimensions_of_bonding": 3, "is_polar": false, "nearest_neighbours_Å": {"Pt–Si": 2.44, "Li–Pt": 2.64, "Ac–Si": 3.26}, "neighbours": {"Li": "6 Pt at 2.64 Å, 6 Si at 2.84 Å and 2 Ac at 3.60 Å", "Ac": "6 Si at 3.26 Å, 6 Pt at 3.57 Å and 2 Li at 3.60 Å", "Pt": "4 Si (1 at 2.44 and 3 at 2.49 Å), 3 Li at 2.64 Å, 3 Pt at 3.16 Å and 3 Ac at 3.57 Å", "Si": "4 Pt (1 at 2.44 and 3 at 2.49 Å), 3 Li at 2.84 Å and 3 Ac at 3.26 Å"}, "shortest_distances_of_other_pairs_Å": {"Si–Si": 3.78}, "lowest_mixture_of_other_formulas": [{"formula": "AcPt2Si2", "space_group": "P4/nmm", "share_of_atoms": 0.417, "formation_energy_eV_per_atom": -1.108, "structure_is_by_analogy": true}, {"formula": "Li2PtSi", "space_group": "P4_2/mmc", "share_of_atoms": 0.333, "formation_energy_eV_per_atom": -0.719, "structure_is_from": "our own calculations"}, {"formula": "AcPtSi", "space_group": "I4_1md", "share_of_atoms": 0.25, "formation_energy_eV_per_atom": -1.179, "structure_is_by_analogy": true}], "energy_above_that_mixture_meV_per_atom": -1}, "notes_on_the_results": {"notes": ["The relaxed crystal is itself among the listed phases, one from Alexandria.", "No lower state came from starting with parallel spins."]}, "run_times": {"relaxation_and_ground_state": ["The learned potential PET-MAD, first guess at the structure, which DFT may not use (6 atoms): 11 s on 4 vCPUs (AMD EPYC).", "Our DFT code, r²SCAN single point, 5 runs (6 atoms): from 7 s (375 k-points, light settings) to 36 s (375 k-points, spin-polarised, light settings) on 4 vCPUs (Intel Xeon), summing to 94 s.", "Our DFT code, r²SCAN relaxation (6 atoms, 450 k-points, 7 steps): 74 s on 4 vCPUs (Intel Xeon).", "Our DFT code, r²SCAN single point with band energies (6 atoms, 450 k-points, bands at 238 k-points): 34 s on 4 vCPUs (Intel Xeon).", "Our DFT code, r²SCAN single point with density of states (6 atoms, 196 k-points, 1,568-point k-mesh for the density of states): 14 s on 4 vCPUs (Intel Xeon).", "Our DFT code, r²SCAN+SOC single point with density of states (6 atoms, 196 k-points, 1,568-point k-mesh for the density of states): 30 s on 16 vCPUs (Intel Xeon).", "Together these used 23 vCPU-minutes."]}}